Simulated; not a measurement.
{"formula": "Rb2CdSbH", "space_group": "P2_1/m", "property": "Mössbauer parameters", "of": {"nucleus": "121Sb"}, "method": {"name": "r²SCAN+rVV10", "program": "dft", "known_error": "In our tests its isomer shifts missed 16 measured ones by 0.5 mm/s on average, and its quadrupole couplings missed 83 measured ones of various elements, three of them Sb's, by 10% in the median."}, "notes": ["The parameters are for atoms at rest. Velocities are for the γ ray of 37.13 keV. The coupling is eQVzz, for the ground level's tabulated quadrupole moment Q of −543 mb (Stone, IAEA, INDC(NDS)-0833, 2021).", "The isomer shift is against InSb, from the density at the nucleus by a straight line that is fitted to the measured shifts of 16 sites. In our tests that line put InSb itself at +0.47 mm/s, and not at zero. How well it ranks similar crystals hasn't been tested.", "Spin–orbit coupling is left out, which can move the gradients at and beside Sb. In our tests it moved some heavy elements' by next to nothing, and Bi's in Bi₂Se₃ by over half.", "The remaining notes are on the crystal's structure and ground state.", "The gap in r²SCAN+rVV10 is typically 20 to 30% too narrow, by our tests."], "values": {"sites": {"Sb": {"isomer_shift_mm_per_s": 0.78, "quadrupole_coupling_mm_per_s": -6.24, "Vzz_1e21_V_per_m2": 14.2, "asymmetry": 0.79, "Vzz_axis": "along b"}}}, "structure": {"cell": {"a": 7.515, "b": 4.746, "c": 9.85, "beta": 108.06}, "sites": [["Rb", "2e", 0.1838, 0.25, 0.4003], ["Rb", "2e", 0.2169, 0.25, 0.9576], ["Cd", "2e", 0.5517, 0.25, 0.7544], ["Sb", "2e", 0.6515, 0.25, 0.2905], ["H", "2e", 0.8123, 0.25, 0.8276]], "relaxed_in": "r²SCAN+rVV10", "starting_structure": "a calculated one from the Alexandria database"}, "ground_state": {"method": "r²SCAN+rVV10", "program": "dft", "energy_above_hull_meV_per_atom": 14, "magnetic_order": "none"}, "notes_on_the_results": {"notes": ["By Löwdin's projections, Sb's valence shell holds 1.78 s and 4.66 p electrons, of which the p orbital along the axis of Vzz holds 1.43 electrons, and the two across it 1.62 each on average. These counts move charge from anions to cations, so they compare only between sites with like neighbours, and to about 0.03 electron. In our tests an imbalance of under 0.2 electron followed the gradient poorly. In a few test crystals an s electron was worth about −19 mm/s of shift, and a p electron +1."]}, "run_times": {"this_property": ["r²SCAN+rVV10 single point with electric field gradients (10 atoms, 120 k-points): 15 s on 16 vCPUs (Intel Xeon).", "r²SCAN+rVV10 single point (10 atoms, 120 k-points): 6 s on 16 vCPUs (AMD EPYC).", "Together these used 5.6 vCPU-minutes."]}}